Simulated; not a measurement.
{"formula": "CaMg4Ga2", "space_group": "P4_2/mnm", "property": "plasma frequency and Fermi velocity", "method": {"name": "r²SCAN", "program": "The DFT code and BoltzTraP2 26.3.1", "known_error": "In our tests on 28 metals, its plasma frequencies missed the measured ones by 13% in the median and were mostly too high, most of all in the magnets Fe and FeSn, at 1.7 and 2.6 times the measured."}, "notes": ["BoltzTraP2 interpolated the bands from 441 irreducible k-points. The sums over the Fermi surface are at 300 K, without spin–orbit coupling. The plasma frequency is Drude's, unscreened. All electrons are taken to have one mean free path λ, which isn't calculated. Correlations that make electrons heavier are left out."], "structure": {"cell": {"a": 8.366, "c": 4.502}, "sites": [["Ca", "2a", 0, 0, 0], ["Mg", "8i", 0.1629, 0.5908, 0], ["Ga", "4f", 0.2795, 0.2795, 0]], "relaxed_in": "r²SCAN", "starting_structure": "a calculated one from the Alexandria database"}, "values": {"plasma_frequency_eV": 3.48, "rms_fermi_velocity_1e5_m_per_s": 4.8, "resistivity_times_mean_free_path_1e-16_ohm_m2": 21.1, "lowest_plasma_frequency_eV": 3.25, "highest_plasma_frequency_eV": 3.92, "resistivity_times_mean_free_path_along_best_axis_1e-16_ohm_m2": 17.5, "resistivity_times_mean_free_path_along_worst_axis_1e-16_ohm_m2": 23.6}, "ground_state": {"method": "r²SCAN", "program": "dft", "energy_above_hull_meV_per_atom": 16, "magnetic_order": "none"}, "notes_on_the_results": {"notes": ["The plasma frequency is 3.25 eV in the ab plane and 3.92 along c, with a root mean square of 3.48. On their own k-mesh, these sums have 0.45 states per eV and atom at the Fermi level.", "The resistivity times λ is 23.6 × 10⁻¹⁶ Ω m² in the ab plane and 17.5 along c, with a harmonic mean of 21.1."]}, "run_times": {"this_property": ["r²SCAN single point with band energies, 7 runs (14 atoms, 160 k-points): from 7 s (bands at 36 k-points) to 22 s (bands at 320 k-points) on 16 vCPUs (AMD EPYC), summing to 1.7 min.", "BoltzTraP2, band interpolation and Boltzmann transport, 4 runs (14 atoms, 10 bands): from 3 s (36 irreducible k-points) to 7 s (441 irreducible k-points) on 4 vCPUs (AMD EPYC), summing to 18 s.", "Together these used 28 vCPU-minutes."]}}